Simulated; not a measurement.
{"formula": "BaGa2As2", "space_group": "P2_1/c", "property": "point defect", "of": {"defect": "interstitial H"}, "method": {"name": "HSE06 supercell at one k-point, with the atoms held where r²SCAN+rVV10 left them after a search in PBEsol, and corrected for its size", "program": "VASP 6.6.1, with our DFT code for the band gap and the permittivities, and pydefect 0.10.1 for the correction", "known_error": "Hydrogen's levels were 0.09 eV from measured ones on average in eight semiconductors."}, "notes": ["Charges from +1 to −1 were calculated, in a supercell of 60 atoms whose images lie 9.9 Å apart. There, at one mean-value k-point, away from Γ, VASP relaxed 14 defect structures with PBEsol, and then, with r²SCAN+rVV10, the best at each charge that the defect held. A relaxation stops, often at its first step in the second functional, once it is predicted to gain under 4 meV more in the first or 8 meV in the second, and that gain is counted. One that runs out of steps may have up to 50 meV left. The size correction (after Kumagai and Oba) uses a static permittivity of 18 to 21 by axis.", "Only its likeliest places were calculated, so a lower one may have been missed. Only the nearest neighbours are listed, so longer bonds may be left out.", "The remaining notes are on the crystal's structure and ground state.", "The gap in r²SCAN+rVV10 is typically 20 to 30% too narrow, by our tests."], "caution": "The crystal's structure or ground state is in some doubt; see the notes after the results.", "structure": {"cell": {"a": 7.475, "b": 9.888, "c": 7.627, "beta": 115.39}, "sites": [["Ba", "4e", 0.0867, 0.1009, 0.2808], ["Ga", "4e", 0.4378, 0.0137, 0.7593], ["Ga", "4e", 0.4446, 0.7101, 0.8691], ["As", "4e", 0.2351, 0.6805, 0.0488], ["As", "4e", 0.2881, 0.1106, 0.9695]], "relaxed_in": "r²SCAN+rVV10", "starting_structure": "a measured one from the Crystallography Open Database"}, "values": {"host_band_gap_eV": 1.73, "stable_charges": [1, -1], "transition_levels": [{"charges": "+1/-1", "above_valence_band_eV": 0.91, "below_conduction_band_eV": 0.82}]}, "ground_state": {"method": "r²SCAN+rVV10", "program": "our DFT code", "energy_above_hull_meV_per_atom": 0, "magnetic_order": "none"}, "notes_on_the_results": {"notes": ["VASP then ran HSE06 on three of the defect's structures and on the perfect cell, with the atoms held. Those are the states that were stable in r²SCAN or might become so, and the hybrid hasn't tested any other charge. The valence-band top is the perfect cell's highest level, moved by r²SCAN's step from its k-point to the true top, and the gap of 1.7 eV is HSE06's by our DFT code.", "As the Fermi level rises through the gap, the defect's charge goes from +1 to −1. (+1/−1) lies 0.91 eV above the valence-band top and 0.82 eV below the conduction-band bottom. It takes more than one electron at once (negative U), and there the charge 0 lies 0.67 eV higher.", "Counting from the valence-band top, the study from r²SCAN+rVV10's energies, in the same gap, has (+1/−1) at 0.84 eV.", "At a charge of +1, it has 2 Ga at 1.69 Å. At a charge of −1, it has 1 Ga at 1.73 Å.", "The remaining notes are on the crystal's structure and ground state.", "Learned potentials relaxed some other structures of this formula and put them higher, and DFT didn't calculate them, so one may still be lower."]}, "run_times": {"this_property": ["Our DFT code, r²SCAN single point, 2 runs (20 atoms): 14 s (3×3×3 k-mesh) and 37 s (90 k-points) on 4 vCPUs.", "Our DFT code, r²SCAN single point with band energies, 4 runs (20 atoms): from 20 s (3×3×3 k-mesh, bands at 26 k-points) to 63 s (3×3×3 k-mesh, bands at 44 k-points) on 4 vCPUs, summing to 2.4 min.", "Our DFT code, r²SCAN single point with band energies, 2 runs (20 atoms, 3×3×3 k-mesh): 9 s (bands at 17 k-points) and 13 s (bands at 44 k-points) on 16 vCPUs (AMD EPYC).", "Our DFT code, HSE06 single point with band energies (20 atoms, 3×3×3 k-mesh, bands at 4 k-points): 3.0 min on 32 vCPUs (AMD EPYC).", "Our DFT code, r²SCAN DFPT Γ-point phonons, permittivity and Born charges with their ground state (20 atoms, 45 k-points, 144-point k-mesh for the density and further k-points of its own for the field's response): 14 s on one H100 GPU.", "pydefect, finite-size charge corrections, 16 runs: 2 to 3 s each on 4 vCPUs (AMD EPYC), summing to 38 s.", "Its runs, timed or not, include those on the perfect crystal, and the semilocal search for the defect's structures."]}}